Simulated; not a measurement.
{"material": "amorphous Si₇₉P₁₅Al₆ oxide", "nominal_atomic_percent": {"Al": 1.97, "O": 67.16, "P": 4.93, "Si": 25.94}, "how_its_cells_were_made": "The learned potential PET-MAD-S 1.6 cooled 6 melts of about 99 atoms (starting temperature 4200 to 4500 K) at 93 to 99 K/ps, with its pressure corrected to DFT's, to 45% of their starting temperature, and then to 300 K in a few ps. VASP, in r²SCAN+rVV10 without spin, then relaxed each glass's atoms and volume at 0 K. Springs kept the hot anions from pairing. So fast a quench leaves more disorder than a real glass has, and the composition may really crystallise or unmix.", "cell": "Number 5 of 6. One cell's values scatter about the glass's.", "atoms_in_the_cell": {"Al": 2, "O": 65, "P": 4, "Si": 26}, "structure": {"method": "A learned potential's quench, last relaxed in r²SCAN+rVV10 by our DFT code.", "cubic_cell_side_angstrom": 10.985, "positions_angstrom": {"Al": [[8.85, 3.56, 5.08], [9.94, 10.09, 5.4]], "O": [[5.85, 0.71, 5.75], [10.33, 9.27, 10.53], [4.6, 8.47, 2.06], [3.68, 10.9, 2.6], [1.06, 2.08, 7.42], [8.48, 4.69, 9.19], [1.97, 5.03, 0.52], [8.16, 1.56, 6.82], [4.31, 6.71, 8.41], [3.3, 0.18, 5.14], [1.8, 6.44, 9.29], [9.38, 9.0, 6.77], [1.01, 3.8, 9.43], [10.9, 6.74, 6.4], [4.9, 10.95, 9.29], [1.54, 5.09, 5.54], [8.85, 9.92, 1.68], [10.35, 0.81, 0.07], [4.7, 4.36, 9.35], [5.12, 9.51, 4.37], [10.47, 8.62, 4.54], [7.07, 1.69, 9.18], [6.52, 5.72, 8.13], [0.64, 10.93, 8.94], [4.68, 9.71, 6.96], [8.16, 1.37, 1.52], [10.55, 5.61, 10.54], [7.01, 10.64, 10.84], [7.53, 2.33, 4.55], [8.1, 5.25, 0.73], [10.28, 2.39, 4.76], [5.47, 1.91, 3.04], [5.46, 1.71, 0.27], [1.49, 1.36, 3.7], [8.59, 6.94, 5.07], [1.4, 7.04, 3.68], [5.24, 3.95, 4.53], [0.37, 10.83, 6.27], [6.16, 6.32, 5.16], [1.71, 9.63, 3.56], [7.73, 4.56, 4.01], [10.11, 4.85, 4.96], [9.03, 0.01, 8.9], [3.61, 7.45, 10.88], [10.87, 4.43, 7.28], [10.98, 8.36, 1.93], [7.32, 6.83, 2.77], [3.75, 3.26, 1.38], [3.67, 6.14, 4.73], [4.62, 4.85, 6.84], [10.59, 2.16, 2.32], [3.06, 8.91, 8.86], [9.73, 2.48, 8.61], [10.35, 0.08, 3.76], [8.71, 7.63, 0.64], [6.12, 7.0, 0.48], [9.54, 3.26, 0.22], [6.35, 10.46, 2.32], [8.26, 10.67, 5.06], [8.1, 4.29, 6.72], [2.77, 0.24, 7.72], [8.71, 6.6, 7.62], [6.33, 3.79, 2.0], [2.24, 4.61, 3.08], [4.13, 5.86, 1.84]], "P": [[7.99, 5.28, 7.86], [10.89, 1.47, 3.7], [4.97, 5.3, 8.28], [0.1, 5.26, 6.02]], "Si": [[9.63, 1.88, 1.02], [9.19, 4.73, 10.69], [3.14, 7.38, 9.36], [6.39, 3.24, 3.59], [6.07, 0.76, 10.09], [2.51, 0.03, 3.74], [8.48, 1.44, 8.39], [0.19, 3.11, 8.23], [5.23, 2.61, 1.58], [4.92, 5.31, 5.29], [7.57, 10.83, 1.37], [1.18, 0.44, 7.49], [1.11, 5.24, 10.18], [4.94, 9.86, 2.8], [3.04, 4.67, 1.66], [7.42, 0.92, 5.51], [3.86, 10.2, 8.27], [4.64, 7.2, 1.09], [4.74, 10.52, 5.57], [7.47, 6.18, 4.23], [7.54, 6.68, 1.18], [2.21, 5.77, 4.18], [0.61, 8.46, 3.44], [10.32, 10.72, 9.83], [9.4, 7.51, 6.34], [9.76, 8.79, 0.98]]}}, "density": {"method": "The volume that VASP's r²SCAN+rVV10 gave after the learned potential's quench.", "known_error": "It was 4% from the measured density (root mean square) in 45 oxide glasses and dense films.", "g_per_cm3": 2.44}, "thermal_conductivity": {"method": "Calculated by the harmonic theory of Allen and Feldman, in r²SCAN+rVV10 without spin, by our plane-wave PAW DFT code. That relaxed the cell's atoms again at its volume, to 0.003 eV/Å, and found its force constants by perturbation theory, at 500 eV and Γ. They were interpolated to 4×4×4 wavevectors, with the long-ranged forces of the Born charges. A mode's diffusivity sums its couplings to the others by the heat flux, and we gave that sum's delta function a Gaussian's standard deviation of 1.6 meV, which is four spacings of the lower half of the modes. The modes have Bose–Einstein statistics, and the structure is frozen at every temperature. Anharmonicity, the long free paths of sound waves, any electrons' heat and a film's interfaces are left out.", "known_error": "It usually reads low, and it failed its check on films. For about 55 bulk oxide glasses at room temperature, it gave a median 0.8 of the measured value, and 0.65 to 1.1 for eight in ten. About a quarter of those were measured as diffusivities, which we multiplied by our own heat capacities. For 19 oxide and nitride films the median was 0.8 too, but that range was 0.5 to 1.6, and it predicted the changes between one laboratory's films no better than assuming none. In–Zn and In–Ga–Zn oxides read 0.45 to 0.75, and no oxide of Hf or Zr could be checked. Other temperatures are nearly unchecked, and the cold values can be much lower still, as Si₃N₄'s was at 100 K.", "at_300_k_w_per_m_k": 1.09, "along_x_y_and_z_at_300_k_w_per_m_k": [1.24, 0.971, 1.08], "by_temperature_w_per_m_k": {"100 K": 0.53, "150 K": 0.752, "200 K": 0.905, "250 K": 1.01, "300 K": 1.09, "400 K": 1.2, "500 K": 1.27, "600 K": 1.32}}, "dielectric_response": {"method": "Perturbation theory in r²SCAN+rVV10 by our DFT code, on a shifted 2×2×2 mesh, with the ions' part from the harmonic modes at Γ. One soft mode can dominate that part in a cell.", "known_error": "These weren't themselves checked against measurements. In 356 oxide cells both constants were a median 2% above those of a method in VASP, whose static constant erred by about 25% against measured oxides. That one was 1.6 to 1.8 times too high for five of nine films with much La or Zr, and only 0.4 to 0.6 of the four highest measured constants, those of Nb₂O₅, SrTa₂O₆, LaLuO₃ and a bismuth borate.", "electronic_dielectric_constant": 2.28, "static_dielectric_constant": 5.06, "mean_born_charges_e": {"Al": 2.92, "O": -1.63, "P": 3.55, "Si": 3.31}}, "run_times": ["r²SCAN+rVV10 relaxation, perturbation theory with a field and Allen–Feldman sums in our DFT code (97 atoms): 395 s on 16 vCPUs (AMD EPYC)."]}